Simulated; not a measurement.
{"formula": "CsRb2UF8", "space_group": "I-4m2", "property": "band gap", "method": {"name": "HSE06, without phonons or spin–orbit coupling", "program": "dft", "known_error": "We have no test on such magnets, and in our tests on four magnetic dioxides of actinides HSE06 missed the measured gap by 0.3 eV on average."}, "notes": ["Spin–orbit coupling, which is left out, splits a partly filled f shell, and may change this gap markedly.", "Coordinates of k are in the reciprocal axes of the conventional cell.", "The remaining notes are on the crystal's structure and ground state.", "The ground state's moments on uranium are the spins alone, without the orbital moments that spin–orbit coupling brings. The real moments on uranium, and their order, may be quite different, or they may vanish.", "r²SCAN+U can choose the wrong magnetic order, or give one to a crystal that really has none."], "caution": "The crystal's structure or ground state is in some doubt; see the notes after the results.", "structure": {"cell": {"a": 6.201, "c": 12.645}, "sites": [["Cs", "2a", 0, 0, 0], ["Rb", "2b", 0, 0, 0.5], ["Rb", "2c", 0, 0.5, 0.25], ["U", "2d", 0, 0.5, 0.75], ["F", "16j", 0.2025, 0.2921, 0.6493]], "relaxed_in": "r²SCAN+U (U = 1 eV on uranium)", "starting_structure": "a calculated one from the Alexandria database"}, "values": {"band_gap_eV": 3.4, "gap_type": "direct", "valence_top_at": "Γ", "conduction_bottom_at": "Γ", "least_direct_gap_eV": 3.4, "band_gap_with_spin_orbit_eV": null, "sizes_of_the_largest_moments_within_atomic_spheres_μB": {"U": 0.88}}, "ground_state": {"method": "r²SCAN+U", "program": "dft", "energy_above_hull_meV_per_atom": 11, "band_gap_eV": 1.71, "band_gap_with_spin_orbit_eV": 1.41, "magnetic_order": "ferromagnetic", "kind_of_order_is_decided_in_this_method": false}, "notes_on_the_results": {"notes": ["Both edges belong to the majority spin.", "The valence bands are as high at the zone-boundary point k = (0.5, 0.5, 0.5), to within 0.01 eV.", "HSE06 with spin–orbit coupling isn't set up here for magnets. The change that the coupling makes in r²SCAN+U would leave a gap of 3.10 eV, but what it does to this partly filled shell there needn't hold in HSE06.", "The remaining notes are on the crystal's structure and ground state.", "The magnetic order is undecided, since the lowest states are too close to rank with confidence."]}, "run_times": {"this_property": ["HSE06 single point with band energies, 2 runs (12 atoms, 32 k-points, bands at 5 k-points, spin-polarised): 4.3 to 5.0 min each on 16 vCPUs (Intel Xeon).", "PBEsol+U single point, 2 runs (12 atoms, 16 k-points, spin-polarised): 12 to 13 s each on 4 vCPUs (Intel Xeon).", "PBEsol+U search for the lowest filling of the orbitals (12 atoms, 16 k-points, spin-polarised, light settings): 48 s on 4 vCPUs (Intel Xeon).", "Together these used 2.5 vCPU-hours."]}}